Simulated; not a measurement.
{"formula": "Ca2MnGaSe5", "space_group": "Cmc2_1", "property": "band gap", "method": {"name": "HSE06, without phonons or spin–orbit coupling", "program": "dft", "known_error": "In our tests HSE06 and r²SCAN disagreed on which magnets are half-metals, as on Co₂MnSi and Co₂FeSi, and we have no test of one spin's gap against measurement."}, "notes": ["HSE06 exaggerates a metal's splitting of the spins, and can make a half-metal of one that really has no such gap, or no moments.", "The calculation keeps the crystal's symmetry, so it could miss a gap that needs orbitals or charges to order, or atoms to pair.", "The remaining notes are on the crystal's structure and ground state.", "Without a U, r²SCAN can turn an insulating sulfide or selenide with moments into a metal, as r²SCAN did GaV₄S₈ in our tests, though most such metals had no gap in HSE06 either.", "r²SCAN can give a metal moments that are too large, or that the real one lacks, and can choose the wrong order."], "caution": "The crystal's structure or ground state is in some doubt; see the notes after the results.", "structure": {"cell": {"a": 3.887, "b": 17.737, "c": 12.546}, "sites": [["Ca", "4a", 0, 0.0999, 0], ["Ca", "4a", 0, 0.1255, 0.34], ["Mn", "4a", 0, 0.2257, 0.6067], ["Ga", "4a", 0, 0.4284, 0.2099], ["Se", "4a", 0, 0.0574, 0.5956], ["Se", "4a", 0, 0.2693, 0.9682], ["Se", "4a", 0, 0.2935, 0.2405], ["Se", "4a", 0, 0.3671, 0.6604], ["Se", "4a", 0, 0.4921, 0.3746]], "relaxed_in": "r²SCAN", "starting_structure": "a calculated one from the Alexandria database"}, "values": {"band_gap_eV": 0.0, "gap_of_one_spin_eV": 2.38}, "ground_state": {"method": "r²SCAN", "program": "dft", "energy_above_hull_meV_per_atom": 75, "band_gap_eV": 0.0, "magnetic_order": "ferromagnetic", "kind_of_order_is_decided_in_this_method": false}, "notes_on_the_results": {"notes": ["It is a half-metal in HSE06: the minority spin has a gap of 2.38 eV, with the Fermi level about 0.4 eV above the gap's lower edge.", "In r²SCAN it is a half-metal too.", "The remaining notes are on the crystal's structure and ground state.", "The magnetic order is undecided, since the lowest states are too close to rank with confidence."]}, "run_times": {"this_property": ["HSE06 single point with band energies, 2 runs (18 atoms, 60 k-points, bands at 10 k-points, spin-polarised): 2.5 to 2.6 min each on 32 vCPUs (AMD EPYC).", "PBEsol+U single point, 2 runs (18 atoms, 10 k-points, spin-polarised): 14 to 17 s each on 4 vCPUs (AMD EPYC).", "PBEsol+U search for the lowest filling of the orbitals (18 atoms, 10 k-points, spin-polarised, light settings): 26 s on 4 vCPUs (AMD EPYC).", "Together these used 2.7 vCPU-hours."]}}